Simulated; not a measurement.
{"material": "amorphous Nb₆₁Zr₃₉ oxide", "nominal_atomic_percent": {"Nb": 18.46, "O": 69.74, "Zr": 11.8}, "how_its_cells_were_made": "The learned potential PET-MAD-S 1.6 cooled 6 melts of about 98 atoms (starting temperature 3500 to 4200 K) at 77 to 93 K/ps, with its pressure corrected to DFT's, to 45% of their starting temperature, and then to 300 K in a few ps. VASP, in r²SCAN+rVV10 without spin, then relaxed each glass's atoms and volume at 0 K. Springs kept the hot anions from pairing. So fast a quench leaves more disorder than a real glass has, and the composition may really crystallise or unmix.", "cell": "Number 6 of 6. One cell's values scatter about the glass's.", "atoms_in_the_cell": {"Nb": 18, "O": 67, "Zr": 11}, "structure": {"method": "A learned potential's quench, last relaxed in r²SCAN+rVV10 by our DFT code.", "cubic_cell_side_angstrom": 10.994, "positions_angstrom": {"Nb": [[1.85, 3.58, 3.53], [7.44, 2.87, 1.0], [10.21, 7.99, 2.69], [2.17, 7.36, 0.12], [9.39, 10.14, 5.69], [2.03, 1.97, 8.78], [10.69, 5.7, 5.6], [2.22, 9.91, 2.22], [0.59, 10.94, 10.81], [10.56, 8.33, 8.42], [7.63, 1.38, 4.52], [6.79, 9.09, 3.76], [6.75, 4.31, 9.12], [2.87, 0.96, 5.35], [7.76, 7.34, 10.67], [5.09, 3.71, 3.62], [1.48, 8.68, 5.19], [4.65, 7.01, 8.53]], "O": [[0.9, 4.23, 2.1], [7.89, 1.66, 2.59], [0.25, 4.36, 7.0], [10.54, 9.77, 9.6], [5.89, 3.19, 10.9], [3.51, 3.56, 2.54], [1.28, 6.75, 5.21], [6.57, 7.58, 8.86], [9.24, 3.59, 1.08], [9.1, 8.82, 7.08], [1.27, 1.96, 4.39], [10.96, 4.05, 4.63], [2.56, 5.76, 10.4], [6.89, 8.6, 5.72], [4.83, 10.51, 10.66], [10.97, 6.63, 7.41], [10.88, 4.7, 10.2], [5.13, 5.37, 9.28], [10.69, 0.33, 6.04], [3.89, 0.06, 6.64], [7.18, 1.06, 0.3], [1.09, 1.9, 10.49], [6.33, 2.69, 4.73], [3.3, 8.11, 1.53], [6.42, 3.85, 2.33], [6.04, 10.84, 4.58], [2.3, 3.74, 8.71], [7.61, 5.39, 10.57], [10.24, 9.59, 1.55], [8.35, 8.18, 3.16], [7.61, 5.14, 7.74], [2.62, 4.62, 4.86], [6.09, 7.49, 0.49], [2.98, 6.29, 7.59], [7.83, 0.19, 6.3], [2.14, 10.45, 4.37], [6.66, 10.1, 2.07], [10.83, 2.18, 8.26], [8.04, 9.25, 10.96], [10.34, 6.19, 3.26], [6.06, 2.78, 8.3], [0.67, 6.98, 1.18], [3.32, 8.2, 5.22], [5.07, 5.34, 4.38], [3.9, 10.51, 2.3], [0.88, 9.04, 6.91], [5.94, 10.94, 8.39], [4.63, 8.86, 7.59], [9.17, 6.97, 1.03], [1.24, 0.42, 1.65], [3.94, 2.13, 4.53], [5.41, 6.56, 6.74], [8.16, 2.92, 9.83], [3.67, 8.21, 9.8], [9.86, 0.89, 0.11], [8.95, 6.25, 5.72], [0.97, 7.49, 9.48], [5.41, 8.16, 3.17], [3.81, 1.43, 9.16], [1.19, 8.49, 3.15], [8.63, 10.62, 3.93], [9.03, 2.3, 5.29], [1.84, 10.87, 9.19], [10.39, 8.75, 4.66], [1.69, 9.43, 0.33], [9.04, 7.33, 9.03], [1.91, 1.78, 6.8]], "Zr": [[5.81, 1.41, 9.77], [3.83, 10.18, 8.94], [5.87, 10.24, 6.55], [3.65, 6.28, 5.63], [5.1, 9.11, 1.15], [1.22, 5.49, 8.67], [10.39, 5.28, 1.24], [10.91, 2.48, 6.08], [10.12, 2.76, 10.04], [7.63, 7.08, 7.12], [8.5, 10.66, 1.27]]}}, "density": {"method": "The volume that VASP's r²SCAN+rVV10 gave after the learned potential's quench.", "known_error": "It was 4% from the measured density (root mean square) in 45 oxide glasses and dense films.", "g_per_cm3": 4.68}, "thermal_conductivity": {"method": "Calculated by the harmonic theory of Allen and Feldman, in r²SCAN+rVV10 without spin, by our plane-wave PAW DFT code. That relaxed the cell's atoms again at its volume, to 0.003 eV/Å, and found its force constants by perturbation theory, at 500 eV and Γ. They were interpolated to 4×4×4 wavevectors, with the long-ranged forces of the Born charges. A mode's diffusivity sums its couplings to the others by the heat flux, and we gave that sum's delta function a Gaussian's standard deviation of 1.2 meV, which is four spacings of the lower half of the modes. The modes have Bose–Einstein statistics, and the structure is frozen at every temperature. Anharmonicity, the long free paths of sound waves, any electrons' heat and a film's interfaces are left out.", "known_error": "It usually reads low, and it failed its check on films. For about 55 bulk oxide glasses at room temperature, it gave a median 0.8 of the measured value, and 0.65 to 1.1 for eight in ten. About a quarter of those were measured as diffusivities, which we multiplied by our own heat capacities. For 19 oxide and nitride films the median was 0.8 too, but that range was 0.5 to 1.6, and it predicted the changes between one laboratory's films no better than assuming none. In–Zn and In–Ga–Zn oxides read 0.45 to 0.75, and no oxide of Hf or Zr could be checked. Other temperatures are nearly unchecked, and the cold values can be much lower still, as Si₃N₄'s was at 100 K.", "at_300_k_w_per_m_k": 0.833, "along_x_y_and_z_at_300_k_w_per_m_k": [0.845, 0.852, 0.801], "by_temperature_w_per_m_k": {"100 K": 0.403, "150 K": 0.568, "200 K": 0.686, "250 K": 0.771, "300 K": 0.833, "400 K": 0.912, "500 K": 0.957, "600 K": 0.984}}, "dielectric_response": {"method": "Perturbation theory in r²SCAN+rVV10 by our DFT code, on a shifted 2×2×2 mesh, with the ions' part from the harmonic modes at Γ. One soft mode can dominate that part in a cell.", "known_error": "These weren't themselves checked against measurements. In 356 oxide cells both constants were a median 2% above those of a method in VASP, whose static constant erred by about 25% against measured oxides. That one was 1.6 to 1.8 times too high for five of nine films with much La or Zr, and only 0.4 to 0.6 of the four highest measured constants, those of Nb₂O₅, SrTa₂O₆, LaLuO₃ and a bismuth borate.", "electronic_dielectric_constant": 4.59, "static_dielectric_constant": 25.4, "mean_born_charges_e": {"Nb": 6.05, "O": -2.53, "Zr": 5.5}}, "run_times": ["r²SCAN+rVV10 relaxation, perturbation theory with a field and Allen–Feldman sums in our DFT code (96 atoms): 502 s on 16 vCPUs (AMD EPYC)."]}